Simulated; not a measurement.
{"formula": "Sc2NbAlB8", "space_group": "P6/mmm", "property": "electric field gradients and quadrupole couplings", "method": {"name": "r²SCAN", "program": "dft", "known_error": "In our tests on 74 crystals, 83 quadrupole couplings of various elements lay typically 10% from the measured ones, and within 25% four times in five, though small ones can be far off."}, "notes": ["The gradients are for atoms at rest. Vzz is the tensor's principal value of largest size. A coupling is the size of eQVzz/h, for the isotope's tabulated quadrupole moment Q (Stone, IAEA, INDC(NDS)-0833, 2021). A site's number counts its element's sites in the structure's order."], "caution": "Some of these results are doubtful; see the notes after them.", "structure": {"cell": {"a": 3.075, "c": 13.705}, "sites": [["Sc", "2e", 0, 0, 0.2506], ["Nb", "1a", 0, 0, 0], ["Al", "1b", 0, 0, 0.5], ["B", "4h", "1/3", "2/3", 0.124], ["B", "4h", "1/3", "2/3", 0.3837]], "relaxed_in": "r²SCAN", "starting_structure": "a calculated one, made by putting other elements into a structure from the Materials Project or the Crystallography Open Database and relaxing it with the learned potential PET-OMat"}, "values": {"sites": {"Sc": {"Vzz_1e21_V_per_m2": 1.73, "asymmetry": 0.0, "isotope": "45Sc", "quadrupole_coupling_size_MHz": 9.19, "highest_NQR_line_MHz": 1.97}, "Nb": {"Vzz_1e21_V_per_m2": 2.52, "asymmetry": 0.0, "isotope": "93Nb", "quadrupole_coupling_size_MHz": 19.5, "highest_NQR_line_MHz": 3.25}, "Al": {"Vzz_1e21_V_per_m2": 0.26, "asymmetry": 0.0, "Vzz_axis": "along c", "isotope": "27Al", "quadrupole_coupling_size_MHz": 0.918, "highest_NQR_line_MHz": 0.275}, "B1": {"Vzz_1e21_V_per_m2": 0.19, "asymmetry": 0.0, "isotope": "11B", "quadrupole_coupling_size_MHz": 0.189, "highest_NQR_line_MHz": 0.094}, "B2": {"Vzz_1e21_V_per_m2": 0.73, "asymmetry": 0.0, "isotope": "11B", "quadrupole_coupling_size_MHz": 0.712, "highest_NQR_line_MHz": 0.356}}}, "ground_state": {"method": "r²SCAN", "program": "dft", "energy_above_hull_meV_per_atom": 44, "magnetic_order": "none"}, "notes_on_the_results": {"notes": ["By Löwdin's projections, Al's p orbital along the axis of Vzz holds 0.44 electrons, and the two across it 0.50 each on average. These counts move charge from anions to cations, so they compare only between sites with like neighbours, and to about 0.03 electron. In our tests an imbalance of under 0.2 electron followed the gradient poorly.", "At Sc, Nb, B1 and B2, a coarser mesh of k-points may change the gradient by up to a quarter, or by 0.04 × 10²¹ V/m² where it is small."]}, "run_times": {"this_property": ["r²SCAN single point with electric field gradients (12 atoms, 2,205 k-points): 5 s on 16 vCPUs (AMD EPYC).", "r²SCAN single point with electric field gradients (12 atoms, 1,024 k-points): 11 s on 4 vCPUs (AMD EPYC).", "r²SCAN single point (12 atoms, 1,024 k-points): 13 s on 4 vCPUs (AMD EPYC).", "Together these used 2.9 vCPU-minutes."]}}